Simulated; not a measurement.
{"material": "amorphous Ta₅₇Bi₄₃ oxide", "nominal_atomic_percent": {"Bi": 14.01, "O": 67.43, "Ta": 18.57}, "how_its_cells_were_made": "The learned potential PET-MAD-S 1.6 cooled 6 melts of about 98 atoms (starting temperature 4200 to 4500 K) at 92 to 99 K/ps, with its pressure corrected to DFT's, to 45% of their starting temperature, and then to 300 K in a few ps. VASP, in r²SCAN+rVV10 without spin, then relaxed each glass's atoms and volume at 0 K. Springs kept the hot anions from pairing. So fast a quench leaves more disorder than a real glass has, and the composition may really crystallise or unmix.", "cell": "Number 6 of 6. One cell's values scatter about the glass's.", "atoms_in_the_cell": {"Bi": 14, "O": 66, "Ta": 18}, "structure": {"method": "A learned potential's quench, last relaxed in r²SCAN+rVV10 by our DFT code.", "cubic_cell_side_angstrom": 11.181, "positions_angstrom": {"Bi": [[7.07, 8.67, 1.67], [6.72, 5.28, 0.52], [1.8, 1.83, 4.04], [11.1, 10.29, 6.77], [4.24, 4.48, 8.04], [1.25, 6.62, 4.95], [0.47, 5.36, 9.66], [5.18, 7.36, 5.82], [3.79, 10.86, 7.04], [5.87, 0.71, 3.14], [4.61, 10.79, 0.02], [9.51, 8.2, 10.12], [8.41, 4.47, 4.91], [3.69, 6.7, 1.83]], "O": [[10.38, 1.01, 11.15], [5.99, 6.32, 9.98], [9.48, 5.91, 9.33], [8.48, 2.42, 1.21], [4.35, 6.61, 7.75], [6.21, 2.78, 5.1], [1.87, 9.75, 7.72], [9.35, 10.1, 4.91], [7.67, 11.14, 7.6], [8.04, 0.28, 2.93], [8.91, 7.77, 3.25], [0.02, 8.3, 5.25], [1.71, 0.43, 0.5], [11.04, 6.54, 0.32], [2.79, 9.21, 1.63], [3.5, 3.53, 3.11], [1.65, 10.73, 3.13], [5.51, 0.56, 9.54], [6.61, 5.41, 4.39], [1.02, 3.26, 5.58], [10.82, 1.32, 7.41], [2.13, 4.22, 8.1], [9.37, 8.64, 7.16], [5.89, 3.42, 2.52], [10.81, 3.68, 0.09], [5.68, 8.85, 11.02], [9.26, 5.07, 2.25], [9.81, 2.56, 3.56], [2.39, 7.96, 3.8], [7.47, 3.97, 9.83], [4.12, 1.23, 1.77], [0.33, 6.13, 3.15], [5.62, 2.73, 11.05], [4.15, 5.95, 3.8], [3.85, 9.5, 9.23], [3.19, 0.13, 4.94], [6.55, 0.09, 1.08], [2.69, 3.05, 0.14], [10.63, 4.0, 8.0], [7.6, 8.53, 9.19], [0.63, 2.06, 9.45], [5.8, 6.95, 1.8], [10.34, 0.08, 2.24], [3.34, 7.29, 10.1], [0.2, 0.64, 4.9], [7.36, 8.36, 5.7], [5.71, 8.68, 7.63], [1.07, 9.27, 10.69], [7.77, 4.76, 6.99], [9.51, 6.23, 5.43], [4.46, 4.98, 0.75], [10.19, 10.48, 8.93], [8.8, 9.8, 0.4], [4.93, 9.84, 3.07], [8.59, 1.48, 5.49], [5.92, 0.12, 5.65], [0.63, 2.58, 2.04], [6.07, 2.39, 7.86], [4.25, 4.37, 5.95], [11.04, 8.64, 1.89], [0.9, 7.28, 8.62], [8.46, 7.21, 0.69], [8.62, 2.34, 8.41], [2.47, 1.52, 7.26], [3.82, 9.01, 5.61], [8.16, 0.87, 10.26]], "Ta": [[1.11, 10.01, 1.44], [3.19, 9.7, 3.79], [9.68, 0.61, 4.07], [9.93, 3.37, 1.83], [9.25, 8.06, 5.1], [6.72, 2.0, 9.65], [10.24, 6.89, 1.95], [5.12, 7.86, 9.41], [8.7, 0.37, 1.02], [1.08, 2.73, 7.35], [8.77, 4.36, 8.47], [6.92, 1.47, 6.34], [1.06, 2.16, 0.17], [2.06, 8.58, 9.3], [10.0, 1.1, 9.21], [7.59, 9.29, 7.47], [4.32, 3.09, 1.34], [5.05, 4.25, 4.21]]}}, "density": {"method": "The volume that VASP's r²SCAN+rVV10 gave after the learned potential's quench.", "known_error": "It was 4% from the measured density (root mean square) in 45 oxide glasses and dense films.", "g_per_cm3": 8.6}, "thermal_conductivity": {"method": "Calculated by the harmonic theory of Allen and Feldman, in r²SCAN+rVV10 without spin, by our plane-wave PAW DFT code. That relaxed the cell's atoms again at its volume, to 0.003 eV/Å, and found its force constants by perturbation theory, at 500 eV and Γ. They were interpolated to 4×4×4 wavevectors, with the long-ranged forces of the Born charges. A mode's diffusivity sums its couplings to the others by the heat flux, and we gave that sum's delta function a Gaussian's standard deviation of 1 meV, which is four spacings of the lower half of the modes. The modes have Bose–Einstein statistics, and the structure is frozen at every temperature. Anharmonicity, the long free paths of sound waves, any electrons' heat and a film's interfaces are left out.", "known_error": "It usually reads low, and it failed its check on films. For about 55 bulk oxide glasses at room temperature, it gave a median 0.8 of the measured value, and 0.65 to 1.1 for eight in ten. About a quarter of those were measured as diffusivities, which we multiplied by our own heat capacities. For 19 oxide and nitride films the median was 0.8 too, but that range was 0.5 to 1.6, and it predicted the changes between one laboratory's films no better than assuming none. In–Zn and In–Ga–Zn oxides read 0.45 to 0.75, and no oxide of Hf or Zr could be checked. Other temperatures are nearly unchecked, and the cold values can be much lower still, as Si₃N₄'s was at 100 K.", "cautions": ["Some of these results are doubtful; see the notes after them."], "at_300_k_w_per_m_k": 0.662, "along_x_y_and_z_at_300_k_w_per_m_k": [0.597, 0.693, 0.698], "by_temperature_w_per_m_k": {"100 K": 0.338, "150 K": 0.456, "200 K": 0.547, "250 K": 0.614, "300 K": 0.662, "400 K": 0.724, "500 K": 0.759, "600 K": 0.78}, "notes_on_the_results": {"cautions": ["In this cell, some interpolated modes away from Γ are imaginary, and are left out."]}}, "dielectric_response": {"method": "Perturbation theory in r²SCAN+rVV10 by our DFT code, on a shifted 2×2×2 mesh, with the ions' part from the harmonic modes at Γ. One soft mode can dominate that part in a cell.", "known_error": "These weren't themselves checked against measurements. In 356 oxide cells both constants were a median 2% above those of a method in VASP, whose static constant erred by about 25% against measured oxides. That one was 1.6 to 1.8 times too high for five of nine films with much La or Zr, and only 0.4 to 0.6 of the four highest measured constants, those of Nb₂O₅, SrTa₂O₆, LaLuO₃ and a bismuth borate.", "electronic_dielectric_constant": 4.93, "static_dielectric_constant": 28.9, "mean_born_charges_e": {"Bi": 4.47, "O": -2.62, "Ta": 6.12}}, "run_times": ["r²SCAN+rVV10 relaxation, perturbation theory with a field and Allen–Feldman sums in our DFT code (98 atoms): 677 s on 16 vCPUs (AMD EPYC)."]}